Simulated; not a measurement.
{"formula": "RbErO2", "space_group": "R-3m", "property": "Seebeck coefficient against doping and temperature", "of": {"carriers": "electrons"}, "method": {"name": "Boltzmann equation at a constant relaxation time, on HSE06's bands without spin–orbit coupling, as our own script fitted them to its levels and r²SCAN's", "program": "Our DFT code and BoltzTraP2 26.3.1", "known_error": "In our only tests with gaps over 1 eV in r²SCAN, on three oxides and TiCoSb, whose gaps reach 2.2 eV, it fell short of all 14 measured coefficients, typically by a third. Those tests were with spin–orbit coupling."}, "notes": ["BoltzTraP2 interpolated the bands from 367 k-points that symmetry leaves distinct, and misses further points near the edges by about 1 meV.", "Each mass is that of one parabolic band with as many electrons and the same conductivity or Seebeck coefficient.", "The values without an axis are for grains of all orientations side by side.", "While one sign of carrier conducts, the coefficient depends on how the relaxation time changes with energy, and not on its length. The second set of values has scattering in proportion to the density of states, which in doped crystals missed measurements by more, nearly always falling short, and sometimes had the wrong sign.", "The highest power factor is sought among the dopings of 10¹⁷ to 10²¹ per cm³ that give the coefficient the carriers' own sign, and leave the Fermi level within 0.5 eV of the gap.", "Doping only moves the Fermi level in the static crystal's bands, which is crude at 10²¹ per cm³. Phonon drag and polarons are left out, and whether the crystal can be so doped or so heated isn't calculated.", "The remaining notes are on the crystal's structure and ground state.", "Er is calculated as trivalent, with its 4f electrons held in the core, so their moment and levels are left out. Its PAW file is pslibrary's, regenerated with an added f projector that was set by agreement with VASP.", "The gap in r²SCAN is usually too narrow, but the 4f levels that are left out, above all Pr's and Tb's, can really lie inside a wide gap, and make the real one narrower still."], "caution": "Some of these results are doubtful; see the notes after them.", "structure": {"cell": {"a": 3.435, "c": 19.481}, "sites": [["Rb", "3a", 0, 0, 0], ["Er", "3b", 0, 0, 0.5], ["O", "6c", 0, 0, 0.2247]], "relaxed_in": "r²SCAN", "starting_structure": "a measured one from the Crystallography Open Database"}, "values": {"net_doping_per_cm3": [1e+18, 1e+19, 1e+20, 1e+21], "seebeck_coefficient_microvolt_per_K": {"300 K": [-524, -328, -146, -42], "600 K": [-615, -418, -226, -80], "900 K": [-671, -473, -279, -114]}, "seebeck_coefficient_with_scattering_by_density_of_states_microvolt_per_K": {"300 K": [-475, -281, -111, -23], "600 K": [-566, -369, -181, -48], "900 K": [-619, -421, -228, -73]}, "seebeck_coefficient_by_axis_microvolt_per_K": {"a": {"300 K": [-524, -327, -146, -42], "600 K": [-615, -418, -226, -80], "900 K": [-671, -473, -279, -114]}, "c": {"300 K": [-524, -328, -147, -41], "600 K": [-615, -418, -226, -79], "900 K": [-671, -473, -278, -113]}}, "conductivity_over_relaxation_time_1e18_per_ohm_m_s": {"300 K": [0.05, 0.5, 5.0, 48], "600 K": [0.05, 0.5, 5.0, 48], "900 K": [0.049, 0.49, 4.9, 48]}, "conductivity_over_relaxation_time_by_axis_1e18_per_ohm_m_s": {"a": {"300 K": [0.053, 0.53, 5.3, 51], "600 K": [0.053, 0.53, 5.3, 51], "900 K": [0.052, 0.52, 5.2, 51]}, "c": {"300 K": [0.044, 0.44, 4.4, 43], "600 K": [0.044, 0.44, 4.4, 42], "900 K": [0.043, 0.43, 4.3, 42]}}, "fermi_level_above_the_conduction_band_bottom_eV": {"300 K": [-0.09, -0.03, 0.05, 0.27], "600 K": [-0.24, -0.12, 0.02, 0.27], "900 K": [-0.41, -0.23, -0.04, 0.25]}, "conductivity_mass_in_electron_masses": {"300 K": [0.56, 0.56, 0.56, 0.58], "600 K": [0.57, 0.57, 0.57, 0.58], "900 K": [0.57, 0.57, 0.57, 0.59]}, "seebeck_mass_in_electron_masses": {"300 K": [1.3, 1.3, 1.3, 1.4], "600 K": [1.3, 1.3, 1.3, 1.4], "900 K": [1.3, 1.3, 1.3, 1.4]}, "highest_power_factor_over_relaxation_time_1e10_W_per_m_K2_s": {"300 K": 11, "600 K": 32, "900 K": 62}, "doping_at_that_power_factor_per_cm3": {"300 K": 1e+20, "600 K": 5e+20, "900 K": 9e+20}, "seebeck_coefficient_at_that_power_factor_microvolt_per_K": {"300 K": -129, "600 K": -114, "900 K": -118}, "gap_of_these_bands_eV": 5.13}, "ground_state": {"method": "r²SCAN", "program": "our DFT code", "energy_above_hull_meV_per_atom": 0, "magnetic_order_without_4f_moments": "none"}, "notes_on_the_results": {"notes": ["The bands are r²SCAN's, corrected by a fit to HSE06's own levels at 62 k-points. Near the edges the fit misses a point that is left out of it by about 1 meV, on average.", "The bands have a gap of 5.13 eV, against a gap of 4.14 eV in r²SCAN. The 4f electrons of Er are held in the core. That leaves out their moments, which would scatter the carriers, and their levels, which may lie in the gap and trap them.", "Within 0.3 eV of their bottom, the conduction bands have minima at the zone-boundary point k = (0, 0.5, 1) (3 valleys) and at Γ (one valley, 0.22 eV higher). Here k is in the reciprocal axes of the conventional cell. Valleys with a barrier of under 15 meV between them count as one.", "These bands leave out spin–orbit coupling, which our DFT code can't give with the PAW files that we made to hold 4f in the core. It would change the coefficient wherever it splits or moves a band's edge. In VASP's r²SCAN, the bands have a gap of 4.10 eV with it, and a gap of 4.15 eV without."]}, "run_times": {"this_property": ["Our DFT code, r²SCAN single point with band energies, 5 runs (4 atoms, 196 k-points): from 5 s (bands at 14 k-points) to 17 s (bands at 209 k-points) on 4 vCPUs (Intel Xeon), summing to 49 s.", "Gaussian-process model of a hybrid's correction to the bands, 3 runs: 1 to 2 s each on 4 vCPUs (AMD EPYC), summing to 5 s.", "Our DFT code, HSE06 single point with band energies, 2 runs (4 atoms, 100 k-points, light settings): 49 s (bands at 20 k-points) and 73 s (bands at 28 k-points) on 16 vCPUs (Intel Xeon).", "BoltzTraP2, band interpolation and Boltzmann transport (4 atoms, 4 bands, 367 irreducible k-points): 6 s on 4 vCPUs (AMD EPYC).", "BoltzTraP2, band interpolation and search for valleys (4 atoms, 4 bands, 367 irreducible k-points): 5 s on 4 vCPUs (AMD EPYC).", "Together these used 37 vCPU-minutes."]}}